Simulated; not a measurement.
{"formula": "LiGeTaO5", "space_group": "P2_1/c", "property": "effective masses", "method": {"name": "r²SCAN without spin–orbit coupling or phonons, as the bare bands' conductivity masses, averaged over each edge's carriers at 300 K", "program": "The DFT code and BoltzTraP2 26.3.1", "known_error": "We have no test on bands as narrow as its holes', whose masses depend strongly on the functional, and whose real carriers often hop as small polarons, while in our tests the electrons' masses of 12 semiconductors were 8% off HSE06's."}, "notes": ["A carrier's mass is the harmonic mean over directions.", "The distance to the next band is the least at one k-point, among the states within 0.1 eV of the edge.", "Spin–orbit coupling on its heavy atoms can change the masses markedly.", "Coordinates of k are in the reciprocal axes of the conventional cell.", "The remaining notes are on the crystal's structure and ground state.", "In a wide-gap oxide of Ti, V, Nb, Ta, Mo or W, the gap in r²SCAN is typically 0 to 15% below the measured edge of absorption, by our tests."], "structure": {"cell": {"a": 7.597, "b": 8.067, "c": 7.535, "beta": 119.61}, "sites": [["Li", "4e", 0.25, 0.0585, 0.4551], ["Ge", "4e", 0.2498, 0.1126, 0.0082], ["Ta", "4e", 0.2495, 0.7411, 0.2421], ["O", "4e", 0.0516, 0.2443, 0.3994], ["O", "4e", 0.2456, 0.511, 0.6959], ["O", "4e", 0.2515, 0.5129, 0.3204], ["O", "4e", 0.2512, 0.6809, 0.9993], ["O", "4e", 0.449, 0.2451, 0.6005]], "relaxed_in": "r²SCAN", "starting_structure": "a measured one from the Crystallography Open Database"}, "values": {"electron_mass_mₑ": 1.4, "electron_masses_by_direction_mₑ": {"at 3° from c": 0.74, "at 3° from the normal to the bc plane": 1.7, "along b": 4.7}, "electron_density_of_states_mass_mₑ": 2.5, "effective_density_of_conduction_states_at_300_K_per_cm3": 9.9e+19, "conduction_bottom_at": "zone-boundary point k = (0.5, 0.5, 0)", "distance_to_the_next_conduction_band_eV": 0.0, "hole_mass_mₑ": 3.4, "hole_masses_by_direction_mₑ": {"at 4° from the normal to the bc plane": 1.7, "at 4° from c": 4.5, "along b": 15}, "hole_density_of_states_mass_mₑ": 7.6, "effective_density_of_valence_states_at_300_K_per_cm3": 5.3e+20, "valence_top_at": "zone-boundary point k = (0.5, 0.5, 0)", "distance_to_the_next_valence_band_eV": 0.0}, "ground_state": {"method": "r²SCAN", "program": "dft", "energy_above_hull_meV_per_atom": 5, "magnetic_order": "none"}, "notes_on_the_results": {"notes": ["Two bands meet at the conduction bottom, to within 5 meV.", "Two bands meet at the valence top, to within 5 meV."]}, "run_times": {"this_property": ["r²SCAN single point with band energies, 5 runs (32 atoms, 3×3×3 k-mesh): from 14 s (bands at 52 k-points) to 38 s (bands at 320 k-points) on 16 vCPUs (AMD EPYC), summing to 2.6 min.", "r²SCAN single point with band energies (32 atoms, 3×3×3 k-mesh, bands at 1 k-point): 19 s on 4 vCPUs (AMD EPYC).", "BoltzTraP2, band interpolation and Boltzmann transport (32 atoms, 11 bands, 567 irreducible k-points): 6 s on 4 vCPUs (Intel Xeon).", "Together these used 43 vCPU-minutes."]}}